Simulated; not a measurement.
{"formula": "Mn3Ni2Pt3", "space_group": "Immm", "property": "magnetic moments under pressure", "method": {"name": "r²SCAN, from cells of slightly less and more volume with the shape and atoms relaxed, at 0 K", "program": "dft", "known_error": "In our tests of r²SCAN on three strongly magnetic metals, the net moment's fall with pressure was within 12% of the measured one in two of them, but three times too small in YFe₂, and in 29 crystals whose d ln m/d ln V was 1 or more, another meta-GGA found no magnetic order in half, and typically differed by a factor of two in the rest."}, "notes": ["r²SCAN can give V, Cr or Mn moments that are too large, or that the real metal lacks, and may then make it far too soft. In one test, on ten metals in which a third or more of the atoms were of those elements and had at least 1 μB, three bulk moduli were 24 to 43% below the measured ones, and the rest within 18%.", "The values leave out spin–orbit coupling.", "The remaining notes are on the crystal's structure and ground state.", "r²SCAN can give a metal moments that are too large, or that the real one lacks, and can choose the wrong order.", "r²SCAN's large moments on Mn made several metals' volumes over 5% too large in our tests."], "caution": "The crystal's structure or ground state is in some doubt; see the notes after the results.", "values": {"log_moment_slope_with_log_volume": 0.52, "hydrostatic_bulk_modulus_GPa": 186}, "structure": {"cell": {"a": 3.702, "b": 3.885, "c": 15.153}, "sites": [["Mn", "2a", 0, 0, 0], ["Mn", "4j", 0.5, 0, 0.3655], ["Ni", "4i", 0, 0, 0.2522], ["Pt", "2c", 0.5, 0.5, 0], ["Pt", "4j", 0.5, 0, 0.1323]], "relaxed_in": "r²SCAN", "starting_structure": "a calculated one from the Alexandria database"}, "ground_state": {"method": "r²SCAN", "program": "dft", "energy_above_hull_meV_per_atom": 74, "magnetic_order": "antiferromagnetic", "kind_of_order_is_decided_in_this_method": false}, "notes_on_the_results": {"notes": ["With 2% less and more volume (steps of 0.02 in ln V), and the shape and atoms relaxed, in the same magnetic order, the pressure changes by +3.91 and −3.54 GPa, which is a bulk modulus of 186 GPa. Each 1% of volume changes a by 0.30%, b by 0.33% and c by 0.38%.", "The integral of the spin density's size, which is 1.66 μB per atom, changes by −1.05% when squeezed and by +1.03% when stretched, so d ln m/d ln V is 0.52.", "The remaining notes are on the crystal's structure and ground state.", "The magnetic order is undecided, since the lowest states are too close to rank with confidence."]}, "run_times": {"this_property": ["r²SCAN relaxation in a fixed cell, 6 runs (16 atoms, 392 k-points, spin-polarised): from 21 s to 1.9 min (both of those: 2 steps) on 16 vCPUs, summing to 4.0 min."]}}